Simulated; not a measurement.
{"material": "amorphous SiO₂/largely crystalline HfO₂ with an oxide layer of 75% B and 25% Pm", "family": "dipole layers between amorphous silica and largely crystalline hafnia", "design": {"dopant": "B", "codopant": "Pm", "share": 25}, "added_cations_1e14_per_cm2": {"B": 5.44, "Pm": 1.81}, "method": "Learned potentials made this structure. NEP89 quenched the two films, and PET-MAD relaxed them, and then, with every mass set to 25 u, melted the middle of the stack at 5000 K, held it at 3200 K for 4.5 ps, cooled it to 1400 K in 9 ps and then to 100 K, and relaxed it. r²SCAN in our DFT code at 500 eV (PAW, Γ point, dipole correction) then relaxed it for up to 12 steps, towards 0.12 eV/Å. Atoms tagged 0 stayed where the potentials put them, and those tagged 2 moved as one body. The undoped stacks' and crystalline oxides' values were calculated beforehand in our DFT code, with the same PAW files. A threshold shift is the vacuum step of a blank, which is the same stack with a layer of HfO₂, less this stack's. The learned potential is poor for open 4f shells, so it melted La in place of Pm, and only the DFT relaxation tells the two apart. There Pm is trivalent, with its 4f electrons held in the core, so their levels are left out of the gap.", "check_against_measurements": "This method missed its check: for six elements, differences between mean shifts were 0.32 V off, where 0.25 was allowed and predicting no change gives 0.44. That supports a large change's direction, and not its size. The other quantities are unchecked. No measured shift was compared for B. No measured shift was compared for Pm.", "limits": "There is no silicon channel, gate metal or fixed charge, and the layer was put at the interface by hand. The potentials have no explicit long-range electrostatics. PET-MAD's energies favour large dipoles more than r²SCAN's do, so it probably exaggerates differences between layers. The slab's free faces can set its gap. The melt's height is fixed by an assumed volume for each oxide, which the added thickness mostly repeats.", "note": "This is one small glass. Its step scatters from glass to glass by 0.6 to 1.2 V, depending on the layer, so only the mean of many is a prediction. A state's shares are as our DFT code divides it among the atoms, and another division would give other shares.", "caution": "Some of these results are doubtful; see the notes after them.", "zero_of_the_shifts": "The blank only adds HfO₂ to HfO₂, which should shift nothing, yet its vacuum step lies 0.26 ± 0.05 V from that of the stack with no layer, for an unknown cause. So the zero of these shifts is unsure by about that much, and those from the blank were mostly more negative than the measured ones.", "threshold_shift_of_all_cells_V": {"mean": -0.311, "standard_error": 0.077, "cells": 128, "mean_from_the_stack_with_no_layer": -0.047}, "r2SCAN": {"vacuum_step_hafnia_less_silica_eV": -0.579, "slab_gap_eV": 4.469, "highest_filled_state_shares": {"O": 0.94, "Si": 0.0, "Hf": 0.03, "B": 0.01, "Pm": 0.02}, "lowest_empty_state_shares": {"O": 0.42, "Si": 0.02, "Hf": 0.55, "B": 0.0, "Pm": 0.01}, "threshold_shift_V": -0.843, "largest_force_left_eV_per_angstrom": 0.093, "dopants": {"B": {"effective_coordination_number": 2.92, "oxygen_bond_angstrom": 1.37, "share_of_its_oxygens_on_Si": 0.35, "share_of_its_oxygens_on_Hf": 0.59}, "Pm": {"effective_coordination_number": 5.07, "oxygen_bond_angstrom": 2.362, "share_of_its_oxygens_on_Si": 0.21, "share_of_its_oxygens_on_Hf": 0.79}}, "Si_O_Si_bridges": 44, "oxygens_on_one_Si": 8, "O_O_bonds": 0}, "structure_from_the_learned_potentials": {"cell_angstrom": [10.5, 10.5, 29.0], "elements": "O O Si O O O O O O Si Si O Si Si Si O O O Si O O O Si O O O Si Si O O Si O O O Si O Si O O Si O O O O O Si O Si O Si Si O O Si Si Si O O O O O Si O O O O Si Si O O O O Hf Hf O Hf O O Hf O Hf O O Hf Hf O Hf O Hf O O O O O O Hf O O O O O Hf O Hf O O Hf Hf O O Hf O O O O O O O O O Hf O O O O Hf O O Hf Hf Hf O O Hf O Hf Hf O O O O O Hf O O B B O B O Pm O O B O O O O O B O Pm B O", "tags": "10000100011111010100010000011110100100011101110110011100100100010010101011121212111122212122221111112211112121212221212212112212111122222222112211111111111111111111", "positions_angstrom": [[5.349, 4.411, 10.31], [2.27, 1.735, 8.499], [4.449, 5.534, 6.301], [8.019, 7.15, 5.309], [8.524, 3.012, 6.533], [10.21, 5.16, 10.577], [5.318, 6.712, 5.56], [0.569, 9.319, 8.749], [6.514, 10.289, 7.799], [3.199, 0.866, 9.605], [2.415, 7.727, 12.033], [5.732, 8.348, 9.654], [1.713, 3.002, 11.239], [1.188, 10.111, 13.558], [6.81, 8.898, 8.616], [8.604, 2.086, 13.279], [5.598, 1.404, 5.936], [8.316, 9.069, 9.256], [6.651, 0.181, 6.201], [6.735, 7.722, 7.506], [9.37, 0.597, 7.952], [4.292, 0.243, 12.851], [8.494, 4.187, 7.646], [1.124, 5.967, 8.424], [9.398, 8.479, 7.0], [2.342, 7.92, 7.278], [1.857, 1.486, 6.911], [9.676, 3.642, 10.268], [4.73, 0.654, 10.223], [2.594, 6.9, 13.432], [7.553, 2.679, 12.216], [7.057, 4.287, 8.346], [4.331, 5.103, 12.675], [2.818, 5.676, 6.207], [5.484, 4.293, 8.691], [1.635, 3.46, 12.777], [4.62, 2.615, 6.434], [8.17, 0.663, 5.764], [8.886, 5.684, 7.23], [5.501, 8.034, 11.206], [1.57, 9.09, 12.342], [6.171, 6.597, 11.623], [1.88, 10.378, 6.679], [3.918, 8.027, 11.513], [0.222, 2.542, 10.785], [1.189, 5.605, 10.015], [4.791, 5.529, 7.896], [3.746, 5.897, 13.98], [6.128, 9.383, 11.883], [1.972, 9.331, 7.912], [1.638, 6.504, 6.958], [8.247, 3.27, 10.894], [1.728, 9.386, 14.908], [5.67, 5.034, 11.779], [9.27, 1.555, 6.629], [6.573, 7.714, 5.887], [1.665, 6.89, 10.877], [0.367, 1.914, 6.352], [4.869, 4.063, 5.701], [6.493, 1.509, 11.917], [4.868, 2.918, 8.035], [9.285, 6.987, 6.347], [3.149, 9.836, 8.904], [6.653, 4.014, 12.672], [9.59, 3.572, 8.674], [6.321, 9.27, 5.414], [5.425, 0.346, 11.665], [9.541, 9.507, 8.256], [2.637, 1.678, 10.94], [3.066, 2.214, 6.114], [2.141, 4.301, 10.306], [0.346, 6.641, 5.956], [4.7, 4.299, 19.366], [6.393, 1.784, 18.019], [1.459, 8.194, 18.989], [3.05, 0.766, 22.154], [6.53, 0.684, 19.994], [8.3, 9.858, 21.675], [2.858, 6.946, 18.237], [6.548, 7.453, 23.689], [8.376, 10.089, 19.454], [6.721, 3.341, 19.42], [8.074, 6.187, 18.306], [4.922, 9.848, 19.659], [10.049, 6.014, 22.165], [3.046, 4.64, 23.639], [8.303, 3.349, 23.262], [3.21, 4.768, 15.01], [4.801, 8.601, 23.259], [4.663, 5.801, 17.983], [1.301, 7.13, 21.873], [4.798, 1.884, 21.869], [4.8, 7.132, 21.871], [3.048, 9.89, 23.622], [0.455, 7.932, 16.307], [8.287, 4.631, 19.582], [9.908, 3.528, 18.85], [5.062, 0.298, 17.951], [6.894, 5.598, 15.636], [2.496, 10.278, 17.497], [10.048, 7.452, 23.688], [3.05, 6.013, 22.165], [9.326, 8.704, 18.485], [9.713, 2.427, 16.989], [2.972, 5.841, 20.014], [5.043, 3.246, 17.597], [6.549, 6.016, 22.162], [2.045, 3.125, 14.704], [10.054, 2.199, 23.682], [6.369, 5.792, 20.066], [8.3, 8.604, 23.26], [8.321, 1.094, 18.012], [8.305, 4.608, 21.682], [1.304, 1.884, 21.863], [1.295, 9.855, 21.675], [6.105, 1.397, 15.962], [6.552, 9.896, 23.631], [2.907, 3.363, 19.408], [4.805, 9.856, 21.676], [10.054, 4.642, 23.64], [1.348, 10.128, 19.315], [3.05, 2.196, 23.689], [6.74, 8.717, 19.503], [2.849, 7.86, 16.316], [4.795, 4.606, 21.683], [4.799, 3.349, 23.264], [10.059, 5.82, 20.027], [6.55, 4.642, 23.633], [1.252, 4.433, 19.547], [6.245, 7.098, 18.475], [10.047, 6.945, 17.804], [3.085, 0.284, 20.06], [8.298, 7.133, 21.871], [10.052, 0.764, 22.156], [6.55, 2.202, 23.685], [1.3, 8.599, 23.26], [6.55, 0.767, 22.157], [3.052, 7.45, 23.691], [10.049, 9.894, 23.63], [8.301, 1.884, 21.869], [6.157, 7.754, 16.448], [4.378, 8.22, 18.71], [1.302, 3.348, 23.261], [1.3, 4.604, 21.68], [9.256, 5.887, 16.199], [2.005, 0.993, 17.082], [6.055, 6.717, 15.587], [3.967, 2.368, 13.862], [9.386, 1.192, 14.042], [5.023, 6.674, 14.651], [5.572, 3.419, 15.355], [9.384, 1.28, 15.363], [0.848, 1.307, 17.772], [8.165, 5.133, 16.209], [1.261, 5.664, 17.94], [2.667, 1.661, 16.098], [0.502, 3.394, 15.826], [8.068, 3.79, 16.593], [10.116, 0.422, 20.07], [1.632, 8.338, 15.862], [2.139, 0.969, 13.56], [4.362, 9.977, 16.022], [3.494, 1.231, 13.351], [10.198, 0.232, 13.395]]}, "structure_after_r2SCAN": {"cell_angstrom": [10.5, 10.5, 29.0], "elements": "O O Si O O O O O O Si Si O Si Si Si O O O Si O O O Si O O O Si Si O O Si O O O Si O Si O O Si O O O O O Si O Si O Si Si O O Si Si Si O O O O O Si O O O O Si Si O O O O Hf Hf O Hf O O Hf O Hf O O Hf Hf O Hf O Hf O O O O O O Hf O O O O O Hf O Hf O O Hf Hf O O Hf O O O O O O O O O Hf O O O O Hf O O Hf Hf Hf O O Hf O Hf Hf O O O O O Hf O O B B O B O Pm O O B O O O O O B O Pm B O", "tags": "10000100011111010100010000011110100100011101110110011100100100010010101011121212111122212122221111112211112121212221212212112212111122222222112211111111111111111111", "positions_angstrom": [[5.311, 4.437, 10.299], [2.27, 1.735, 8.499], [4.449, 5.534, 6.301], [8.019, 7.15, 5.309], [8.524, 3.012, 6.533], [10.181, 5.202, 10.559], [5.318, 6.712, 5.56], [0.569, 9.319, 8.749], [6.514, 10.289, 7.799], [3.174, 0.871, 9.618], [2.322, 7.839, 11.928], [5.712, 8.39, 9.649], [1.665, 3.037, 11.23], [1.102, 10.243, 13.4], [6.81, 8.898, 8.616], [8.567, 2.232, 13.227], [5.598, 1.404, 5.936], [8.316, 9.063, 9.248], [6.651, 0.181, 6.201], [6.735, 7.722, 7.506], [9.37, 0.597, 7.952], [4.271, 0.36, 12.878], [8.494, 4.187, 7.646], [1.124, 5.967, 8.424], [9.398, 8.479, 7.0], [2.342, 7.92, 7.278], [1.857, 1.486, 6.911], [9.635, 3.688, 10.271], [4.697, 0.687, 10.236], [2.39, 6.965, 13.3], [7.487, 2.775, 12.189], [7.057, 4.287, 8.346], [4.228, 5.18, 12.628], [2.818, 5.676, 6.207], [5.484, 4.293, 8.691], [1.571, 3.542, 12.746], [4.62, 2.615, 6.434], [8.17, 0.663, 5.764], [8.886, 5.684, 7.23], [5.444, 8.1, 11.202], [1.504, 9.227, 12.18], [6.1, 6.653, 11.605], [1.88, 10.378, 6.679], [3.855, 8.11, 11.483], [0.168, 2.581, 10.794], [1.163, 5.634, 10.008], [4.791, 5.529, 7.896], [3.562, 6.014, 13.877], [6.076, 9.438, 11.888], [1.972, 9.331, 7.912], [1.638, 6.504, 6.958], [8.181, 3.389, 10.875], [1.572, 9.47, 14.744], [5.583, 5.104, 11.758], [9.27, 1.555, 6.629], [6.573, 7.714, 5.887], [1.616, 6.982, 10.767], [0.367, 1.914, 6.352], [4.869, 4.063, 5.701], [6.468, 1.578, 11.872], [4.868, 2.918, 8.035], [9.285, 6.987, 6.347], [3.149, 9.836, 8.904], [6.556, 4.088, 12.663], [9.59, 3.572, 8.674], [6.321, 9.27, 5.414], [5.389, 0.41, 11.688], [9.541, 9.507, 8.256], [2.589, 1.713, 10.922], [3.066, 2.214, 6.114], [2.109, 4.332, 10.298], [0.346, 6.641, 5.956], [4.39, 4.523, 19.156], [6.053, 2.019, 17.771], [1.086, 8.341, 18.866], [2.675, 0.998, 21.952], [6.137, 0.928, 19.79], [7.924, 10.089, 21.473], [2.515, 7.139, 18.118], [6.173, 7.684, 23.486], [8.005, 10.342, 19.279], [6.386, 3.592, 19.21], [7.738, 6.432, 18.111], [4.542, 10.138, 19.426], [9.674, 6.245, 21.963], [2.67, 4.871, 23.437], [7.928, 3.58, 23.06], [3.088, 4.902, 14.942], [4.426, 8.832, 23.057], [4.34, 6.074, 17.842], [0.926, 7.361, 21.671], [4.423, 2.116, 21.666], [4.425, 7.363, 21.668], [2.672, 10.122, 23.42], [0.11, 8.197, 16.157], [7.945, 4.862, 19.383], [9.578, 3.75, 18.667], [4.668, 0.581, 17.695], [6.638, 5.845, 15.442], [2.046, 10.327, 17.338], [9.673, 7.683, 23.486], [2.675, 6.244, 21.963], [9.016, 8.963, 18.36], [9.425, 2.598, 16.821], [2.632, 6.062, 19.845], [4.759, 3.539, 17.344], [6.174, 6.248, 21.96], [1.901, 3.248, 14.69], [9.678, 2.431, 23.48], [6.027, 6.033, 19.868], [7.925, 8.835, 23.058], [8.006, 1.34, 17.872], [7.93, 4.84, 21.48], [0.929, 2.115, 21.661], [0.92, 10.087, 21.473], [6.111, 1.764, 15.812], [6.177, 10.127, 23.429], [2.586, 3.611, 19.178], [4.43, 10.088, 21.474], [9.679, 4.873, 23.438], [0.93, 10.288, 19.181], [2.674, 2.428, 23.486], [6.344, 8.972, 19.31], [2.493, 7.89, 16.146], [4.42, 4.837, 21.481], [4.424, 3.58, 23.062], [9.708, 6.056, 19.813], [6.175, 4.874, 23.431], [0.907, 4.631, 19.352], [5.929, 7.344, 18.294], [9.736, 7.195, 17.681], [2.69, 0.491, 19.85], [7.923, 7.364, 21.669], [9.676, 0.996, 21.953], [6.174, 2.434, 23.482], [0.925, 8.831, 23.058], [6.174, 0.998, 21.955], [2.677, 7.681, 23.489], [9.674, 10.125, 23.428], [7.926, 2.115, 21.667], [5.869, 8.002, 16.26], [4.025, 8.568, 18.294], [0.927, 3.58, 23.059], [0.925, 4.836, 21.478], [8.996, 6.161, 16.04], [1.663, 1.093, 16.959], [5.807, 6.959, 15.401], [3.869, 2.49, 13.873], [9.302, 1.282, 13.959], [4.768, 6.94, 14.478], [5.45, 3.666, 15.169], [9.258, 1.299, 15.281], [0.546, 1.502, 17.663], [7.927, 5.386, 16.008], [0.94, 5.876, 17.758], [2.384, 1.724, 16.006], [0.28, 3.534, 15.686], [7.842, 4.038, 16.342], [9.735, 0.671, 19.896], [1.311, 8.458, 15.696], [2.083, 1.059, 13.473], [3.904, 9.798, 16.065], [3.444, 1.342, 13.356], [10.12, 0.369, 13.257]]}, "notes_on_the_results": {"known_limit": "Where our DFT code holds a lanthanide's 4f shell in the core, it uses pslibrary's PAW files with an added f projector. That projector was set by agreement with VASP, so a repeat in VASP isn't wholly independent. "}, "run_times": ["melt and quench of 2 cells with the learned potential PET-MAD, 64 runs (164 atoms): 3,337 to 7,454 s each on 4 vCPUs (AMD EPYC).", "r²SCAN relaxation in our DFT code, 128 runs (164 atoms): 127 to 736 s each on 16 vCPUs (AMD EPYC, Intel Xeon).", "HSE06 single point in our DFT code, 4 runs (164 atoms): 388 to 731 s each on 16 vCPUs (AMD EPYC, Intel Xeon)."]}